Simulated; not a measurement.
{"material": "amorphous SiO₂/largely crystalline HfO₂ with an oxide layer of 75% W and 25% Ce", "family": "dipole layers between amorphous silica and largely crystalline hafnia", "design": {"dopant": "W", "codopant": "Ce", "share": 25}, "added_cations_1e14_per_cm2": {"Ce": 1.81, "W": 5.44}, "method": "Learned potentials made this structure. NEP89 quenched the two films, and PET-MAD relaxed them, and then, with every mass set to 25 u, melted the middle of the stack at 5000 K, held it at 3200 K for 4.5 ps, cooled it to 1400 K in 9 ps and then to 100 K, and relaxed it. r²SCAN at 500 eV (PAW, Γ point, dipole correction) then relaxed it for up to 12 steps, towards 0.12 eV/Å. Atoms tagged 0 stayed where the potentials put them, and those tagged 2 moved as one body. The undoped stacks' and crystalline oxides' values were calculated beforehand in the DFT code, with the same PAW files. A threshold shift is the vacuum step of a blank, which is the same stack with a layer of HfO₂, less this stack's.", "check_against_measurements": "This method missed its check: for six elements, differences between mean shifts were 0.32 V off, where 0.25 was allowed and predicting no change gives 0.44. That supports a large change's direction, and not its size. The other quantities are unchecked. No measured shift was compared for Ce. No measured shift was compared for W.", "limits": "There is no silicon channel, gate metal or fixed charge, and the layer was put at the interface by hand. The potentials have no explicit long-range electrostatics. PET-MAD's energies favour large dipoles more than r²SCAN's do, so it probably exaggerates differences between layers. The slab's free faces can set its gap. The melt's height is fixed by an assumed volume for each oxide, which the added thickness mostly repeats.", "note": "This is one small glass. Its step scatters from glass to glass by 0.6 to 1.2 V, depending on the layer, so only the mean of many is a prediction. A state's shares are as the DFT code divides it among the atoms, and another division would give other shares.", "zero_of_the_shifts": "The blank only adds HfO₂ to HfO₂, which should shift nothing, yet its vacuum step lies 0.26 ± 0.05 V from that of the stack with no layer, for an unknown cause. So the zero of these shifts is unsure by about that much, and those from the blank were mostly more negative than the measured ones.", "threshold_shift_of_all_cells_V": {"mean": -0.38, "standard_error": 0.066, "cells": 123, "mean_from_the_stack_with_no_layer": -0.108}, "r2SCAN": {"vacuum_step_hafnia_less_silica_eV": -1.802, "slab_gap_eV": 1.271, "highest_filled_state_shares": {"O": 0.96, "Si": 0.03, "Hf": 0.0, "W": 0.0, "Ce": 0.0}, "lowest_empty_state_shares": {"O": 0.03, "Si": 0.0, "Hf": 0.0, "W": 0.0, "Ce": 0.96}, "threshold_shift_V": 0.158, "largest_force_left_eV_per_angstrom": 0.104, "dopants": {"Ce": {"effective_coordination_number": 3.84, "oxygen_bond_angstrom": 2.161, "share_of_its_oxygens_on_Si": 0.22, "share_of_its_oxygens_on_Hf": 0.33}, "W": {"effective_coordination_number": 4.33, "oxygen_bond_angstrom": 1.831, "share_of_its_oxygens_on_Si": 0.15, "share_of_its_oxygens_on_Hf": 0.52}}, "Si_O_Si_bridges": 44, "oxygens_on_one_Si": 8, "O_O_bonds": 0}, "structure_from_the_learned_potentials": {"cell_angstrom": [10.5, 10.5, 30.0], "elements": "O Si Si O O Si Si O O Si O O Si O O O O O Si O O O O O O O O O Si O O Si O O O Si Si O O O Si O O O Si O O Si O O Si Si Si O Si O O O O Si O O Si Si Si O Si Si O O O O O O Hf O Hf Hf O O O O Hf Hf O Hf O O O O O O Hf Hf O O Hf Hf O O Hf O O Hf Hf O O O O Hf Hf O O Hf O O Hf O O O O O Hf O O Hf O Hf O Hf O O O O Hf O O O Hf O O O O Hf O W O O O O O O O Ce O O O W O Ce O W O W O O O O O W O W O O", "tags": "011101000001011010001111010101010000000011110111101000111001010111011001112211222121221112221211221122122221111211211122121212111222221211221121111111111111111111111111111111", "positions_angstrom": [[0.079, 10.281, 7.481], [6.341, 4.578, 11.189], [8.756, 6.598, 11.32], [1.095, 3.564, 9.672], [1.404, 2.57, 7.278], [6.992, 3.047, 8.914], [5.028, 10.358, 6.846], [2.867, 2.865, 5.167], [10.083, 4.404, 7.501], [9.795, 4.608, 5.89], [2.537, 8.238, 8.25], [8.425, 3.152, 9.666], [1.362, 2.436, 5.656], [0.824, 7.893, 10.082], [2.911, 0.532, 12.774], [9.0, 10.304, 5.322], [9.108, 6.605, 9.729], [5.268, 10.115, 8.425], [1.043, 3.939, 8.077], [8.203, 4.44, 5.538], [9.051, 9.014, 8.965], [8.294, 8.091, 11.825], [6.768, 3.092, 11.766], [2.338, 9.92, 10.401], [4.459, 1.349, 6.542], [5.807, 3.294, 16.005], [0.972, 0.906, 5.266], [6.423, 9.43, 10.504], [0.024, 10.211, 5.844], [0.995, 3.839, 12.378], [4.045, 9.175, 6.313], [3.928, 1.697, 12.199], [6.815, 3.069, 7.322], [0.403, 8.743, 5.323], [2.076, 5.134, 7.682], [9.358, 0.05, 8.534], [3.682, 5.298, 7.904], [0.218, 3.483, 5.129], [10.279, 6.094, 5.44], [7.656, 1.917, 5.203], [3.723, 6.04, 10.889], [0.953, 9.381, 12.647], [7.543, 5.581, 11.562], [3.138, 2.792, 11.259], [0.621, 7.326, 6.063], [6.161, 4.269, 9.581], [4.394, 2.364, 13.586], [5.672, 0.225, 9.887], [6.558, 1.555, 9.502], [2.228, 7.192, 5.852], [1.717, 0.024, 11.791], [4.264, 2.882, 6.013], [7.805, 0.562, 6.067], [8.265, 0.832, 7.612], [7.196, 9.295, 11.932], [4.798, 0.838, 11.102], [3.583, 7.654, 10.629], [6.435, 10.212, 6.063], [4.238, 3.925, 7.271], [1.034, 5.456, 12.469], [4.31, 6.599, 7.151], [3.876, 5.365, 9.457], [3.308, 7.849, 6.861], [1.516, 2.924, 11.128], [2.352, 8.406, 9.843], [9.349, 0.833, 9.944], [7.058, 3.302, 5.751], [10.05, 7.739, 9.07], [4.995, 5.399, 11.693], [5.545, 3.432, 5.134], [0.199, 7.421, 7.647], [6.201, 9.026, 13.191], [9.874, 7.203, 21.186], [9.87, 2.207, 19.213], [4.284, 3.775, 23.345], [0.402, 3.778, 24.82], [5.615, 8.96, 20.787], [1.305, 8.164, 14.161], [5.699, 5.53, 22.862], [3.17, 5.524, 23.057], [2.844, 0.273, 24.868], [1.773, 0.266, 21.037], [6.948, 2.024, 24.446], [0.877, 5.485, 20.75], [8.421, 5.525, 23.058], [6.948, 9.023, 24.446], [3.298, 8.452, 14.442], [1.981, 2.011, 19.124], [4.553, 1.807, 19.207], [8.093, 7.273, 24.869], [5.653, 3.778, 24.817], [5.697, 2.027, 22.86], [3.337, 3.53, 19.174], [1.699, 9.022, 24.447], [6.935, 7.558, 20.288], [9.898, 3.812, 21.214], [1.698, 5.524, 24.448], [4.285, 7.275, 23.347], [9.264, 9.032, 19.496], [7.317, 0.594, 17.745], [1.698, 2.024, 24.446], [0.403, 0.277, 24.819], [4.76, 3.784, 21.055], [9.536, 3.775, 23.346], [9.535, 7.276, 23.346], [0.402, 7.279, 24.822], [0.448, 2.028, 22.862], [6.879, 10.479, 20.402], [8.132, 1.476, 15.167], [8.701, 7.048, 19.469], [5.731, 5.613, 20.596], [3.171, 9.024, 23.058], [3.036, 0.297, 17.298], [8.666, 3.877, 19.314], [8.094, 0.273, 24.868], [10.086, 5.438, 19.222], [8.634, 0.535, 19.321], [1.95, 3.74, 20.896], [2.843, 7.271, 24.87], [3.17, 2.026, 23.056], [4.514, 7.201, 21.303], [8.42, 9.025, 23.057], [3.088, 0.309, 19.464], [2.844, 3.774, 24.871], [4.889, 6.612, 18.914], [9.534, 0.275, 23.344], [5.481, 0.685, 15.77], [5.804, 1.824, 20.755], [4.463, 0.25, 21.246], [4.284, 0.275, 23.345], [5.652, 0.279, 24.818], [0.45, 5.529, 22.863], [8.421, 2.026, 23.056], [5.652, 7.278, 24.821], [0.471, 9.152, 20.663], [0.449, 9.028, 22.862], [1.783, 7.516, 20.363], [5.421, 6.044, 16.285], [6.949, 5.524, 24.447], [5.699, 9.028, 22.863], [3.216, 3.409, 17.143], [7.609, 5.098, 20.543], [8.094, 3.774, 24.87], [0.682, 2.107, 20.759], [1.433, 6.219, 13.829], [6.973, 1.716, 16.374], [2.271, 5.727, 11.463], [0.993, 9.158, 15.902], [9.361, 2.569, 12.287], [7.172, 8.323, 15.904], [1.396, 9.696, 18.812], [4.098, 9.002, 19.378], [7.798, 0.33, 12.075], [3.557, 2.098, 15.655], [1.326, 1.436, 15.843], [0.98, 1.398, 11.336], [2.576, 5.471, 19.306], [3.23, 7.266, 19.016], [7.767, 3.238, 17.426], [5.163, 8.91, 15.014], [9.366, 7.398, 17.455], [6.333, 4.811, 17.092], [7.596, 5.663, 18.17], [8.575, 7.214, 15.874], [9.732, 7.686, 14.614], [5.372, 4.32, 18.592], [9.945, 0.305, 17.572], [10.092, 6.092, 12.072], [9.737, 0.399, 21.167], [1.115, 0.057, 16.986], [2.768, 7.525, 17.4], [8.272, 1.936, 11.193], [7.948, 5.575, 15.612], [7.527, 2.352, 20.036]]}, "structure_after_r2SCAN": {"cell_angstrom": [10.5, 10.5, 30.0], "elements": "O Si Si O O Si Si O O Si O O Si O O O O O Si O O O O O O O O O Si O O Si O O O Si Si O O O Si O O O Si O O Si O O Si Si Si O Si O O O O Si O O Si Si Si O Si Si O O O O O O Hf O Hf Hf O O O O Hf Hf O Hf O O O O O O Hf Hf O O Hf Hf O O Hf O O Hf Hf O O O O Hf Hf O O Hf O O Hf O O O O O Hf O O Hf O Hf O Hf O O O O Hf O O O Hf O O O O Hf O W O O O O O O O Ce O O O W O Ce O W O W O O O O O W O W O O", "tags": "011101000001011010001111010101010000000011110111101000111001010111011001112211222121221112221211221122122221111211211122121212111222221211221121111111111111111111111111111111", "positions_angstrom": [[0.079, 10.281, 7.481], [6.394, 4.61, 11.181], [8.827, 6.606, 11.33], [1.087, 3.606, 9.675], [1.404, 2.57, 7.278], [7.025, 3.07, 8.903], [5.028, 10.358, 6.846], [2.867, 2.865, 5.167], [10.083, 4.404, 7.501], [9.795, 4.608, 5.89], [2.537, 8.238, 8.25], [8.471, 3.181, 9.627], [1.362, 2.436, 5.656], [0.86, 7.961, 10.087], [3.018, 0.626, 12.698], [9.0, 10.304, 5.322], [9.183, 6.603, 9.746], [5.268, 10.115, 8.425], [1.043, 3.939, 8.077], [8.203, 4.44, 5.538], [9.064, 9.02, 8.983], [8.4, 8.115, 11.822], [6.852, 3.122, 11.736], [2.458, 9.985, 10.306], [4.459, 1.349, 6.542], [6.387, 3.429, 15.683], [0.972, 0.906, 5.266], [6.538, 9.456, 10.482], [0.024, 10.211, 5.844], [1.118, 3.838, 12.383], [4.045, 9.175, 6.313], [4.03, 1.746, 12.056], [6.815, 3.069, 7.322], [0.403, 8.743, 5.323], [2.076, 5.134, 7.682], [9.358, 0.05, 8.534], [3.682, 5.298, 7.904], [0.218, 3.483, 5.129], [10.279, 6.094, 5.44], [7.656, 1.917, 5.203], [3.765, 6.066, 10.881], [1.141, 9.381, 12.505], [7.581, 5.627, 11.562], [3.206, 2.823, 11.139], [0.621, 7.326, 6.063], [6.208, 4.298, 9.577], [4.649, 2.448, 13.356], [5.76, 0.222, 9.84], [6.623, 1.569, 9.486], [2.228, 7.192, 5.852], [1.848, 0.081, 11.699], [4.264, 2.882, 6.013], [7.805, 0.562, 6.067], [8.265, 0.832, 7.612], [7.322, 9.335, 11.907], [4.868, 0.831, 11.023], [3.624, 7.684, 10.622], [6.435, 10.212, 6.063], [4.238, 3.925, 7.271], [1.093, 5.45, 12.492], [4.31, 6.599, 7.151], [3.882, 5.369, 9.459], [3.308, 7.849, 6.861], [1.574, 2.949, 11.09], [2.397, 8.443, 9.831], [9.406, 0.867, 9.922], [7.058, 3.302, 5.751], [10.088, 7.76, 9.078], [5.035, 5.413, 11.685], [5.545, 3.432, 5.134], [0.199, 7.421, 7.647], [6.339, 9.064, 13.18], [10.611, 7.417, 20.785], [10.567, 2.438, 18.799], [5.026, 4.019, 22.942], [1.144, 4.022, 24.417], [6.32, 9.216, 20.398], [1.603, 8.184, 13.969], [6.441, 5.774, 22.459], [3.912, 5.769, 22.654], [3.586, 0.518, 24.465], [2.489, 0.501, 20.646], [7.69, 2.268, 24.043], [1.561, 5.742, 20.329], [9.163, 5.77, 22.654], [7.69, 9.268, 24.043], [3.628, 8.407, 14.126], [2.685, 2.245, 18.735], [5.244, 2.049, 18.785], [8.835, 7.518, 24.466], [6.395, 4.022, 24.414], [6.439, 2.272, 22.457], [4.024, 3.791, 18.825], [2.441, 9.267, 24.044], [7.613, 7.799, 19.9], [10.612, 4.058, 20.801], [2.44, 5.768, 24.045], [5.027, 7.52, 22.944], [9.931, 9.262, 19.186], [7.912, 0.79, 17.465], [2.44, 2.268, 24.042], [1.145, 0.522, 24.416], [5.467, 4.024, 20.689], [10.278, 4.019, 22.942], [10.277, 7.521, 22.943], [1.144, 7.524, 24.419], [1.19, 2.273, 22.459], [7.581, 10.741, 20.081], [8.708, 1.538, 14.859], [9.37, 7.265, 19.092], [6.469, 5.854, 20.203], [3.913, 9.268, 22.654], [3.663, 0.438, 16.883], [9.364, 4.09, 18.872], [8.836, 0.518, 24.465], [10.776, 5.674, 18.792], [9.304, 0.762, 18.98], [2.652, 4.001, 20.489], [3.585, 7.516, 24.467], [3.912, 2.271, 22.653], [5.212, 7.443, 20.884], [9.162, 9.27, 22.654], [3.783, 0.554, 19.075], [3.586, 4.018, 24.468], [5.613, 6.855, 18.513], [10.276, 0.52, 22.941], [6.045, 0.845, 15.495], [6.495, 2.082, 20.352], [5.162, 0.506, 20.838], [5.026, 0.52, 22.942], [6.394, 0.523, 24.415], [1.191, 5.774, 22.46], [9.162, 2.27, 22.653], [6.394, 7.522, 24.418], [1.167, 9.378, 20.282], [1.191, 9.272, 22.458], [2.512, 7.782, 19.958], [5.899, 6.123, 15.911], [7.691, 5.768, 24.044], [6.441, 9.272, 22.46], [3.825, 3.765, 16.828], [8.36, 5.39, 20.103], [8.836, 4.018, 24.467], [1.381, 2.352, 20.354], [1.504, 6.202, 13.864], [7.544, 1.837, 16.047], [2.315, 5.796, 11.488], [1.521, 9.285, 15.632], [9.463, 2.639, 12.208], [7.457, 8.44, 15.747], [2.05, 9.946, 18.445], [4.813, 9.258, 18.979], [7.906, 0.371, 12.065], [4.123, 2.326, 15.449], [1.9, 1.627, 15.54], [1.051, 1.423, 11.284], [3.26, 5.75, 18.879], [3.97, 7.51, 18.621], [8.383, 3.431, 17.052], [5.34, 8.926, 15.016], [9.899, 7.685, 17.093], [6.945, 4.983, 16.693], [8.199, 5.928, 17.723], [8.925, 7.421, 15.618], [9.978, 8.031, 14.346], [6.062, 4.552, 18.282], [10.528, 0.481, 17.227], [10.144, 6.062, 12.098], [10.462, 0.659, 20.775], [1.688, 0.233, 16.65], [3.626, 7.861, 16.968], [8.35, 1.978, 11.152], [8.416, 5.75, 15.217], [8.236, 2.617, 19.686]]}, "run_times": ["melt and quench of 2 cells with the learned potential PET-MAD, 64 runs (174 atoms): 2,205 to 5,605 s each on 4 vCPUs (AMD EPYC, Intel Xeon).", "r²SCAN relaxation, 128 runs (174 atoms): 479 to 16,549 s each on 16 vCPUs (AMD EPYC, Intel Xeon).", "HSE06 single point, 4 runs (174 atoms): 662 to 1,140 s each on 16 vCPUs (AMD EPYC, Intel Xeon)."]}